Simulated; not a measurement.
{"formula": "YMgGaS4", "space_group": "Imma", "property": "lattice thermal conductivity", "of": {"temperature_K": 600}, "method": {"name": "the phonons' Boltzmann equation with three-phonon, four-phonon and isotope scattering, and wave-like tunnelling between branches, on forces from r²SCAN", "program": "The DFT code, phono3py 4.13 and FourPhonon 1.3, with our own scripts for the force constants", "known_error": "In our test of r²SCAN near 300 K on 7 crystals with such strongly damped phonons, it was typically a factor of 1.4 from the measured value, and mostly too low."}, "notes": ["The crystal is taken as perfectly ordered, and any mixing of its elements on one kind of site, as in a solid solution, would usually lower the conductivity, and greatly if their masses differ widely.", "The conductivity is a mean over directions, for the perfect lattice as it is at 0 K, whether or not that survives to this temperature.", "The force constants were fitted to the forces in 100 randomly displaced supercells, with Born charges found by perturbation theory with r²SCAN.", "The strongest bonds set the cubic forces' share, which says little of a loosely held atom.", "The carriers' medians are weighted by the heat that each mode carries, and that of the free path needn't be the product of the other two. These medians follow whichever modes still carry the heat, so more scattering can raise them.", "Branches are counted from the lowest at each wavevector.", "The phonons' mesh has 490 wavevectors, and a listed mode's share of the heat is that of all its equivalent wavevectors together. The modes nearest Γ also stand for the longer waves that the mesh misses, so their shares, and those of the lowest frequencies, depend on the mesh.", "Tunnelling between branches is in the conductivity, and is left out of the shares of the heat and of the medians.", "An element's sites are numbered in the order in which the structure lists them.", "Wavevectors q are in the reciprocal axes of the conventional cell."], "caution": "Some of these results are doubtful; see the notes after them.", "structure": {"cell": {"a": 7.557, "b": 7.541, "c": 10.639}, "sites": [["Y", "4c", 0.25, 0.25, 0.25], ["Mg", "4a", 0, 0, 0], ["Ga", "4e", 0, 0.25, 0.6199], ["S", "8h", 0, 0.0055, 0.7533], ["S", "8i", 0.2413, 0.25, 0.9958]], "relaxed_in": "r²SCAN", "starting_structure": "a calculated one from the Alexandria database"}, "values": {"conductivity_W_per_m_K": 2.9, "conductivity_by_axis_W_per_m_K": {"a": 3.0, "b": 3.1, "c": 2.6}, "isotopically_pure_conductivity_W_per_m_K": 2.9, "conductivity_in_100_nm_grains_W_per_m_K": 2.0, "conductivity_by_axis_within_one_100_nm_grain_W_per_m_K": {"a": 2.1, "b": 2.1, "c": 1.8}, "frequency_below_which_heat_is_carried_in_100_nm_grains_cm-1": {"50%": 60, "90%": 159}, "percent_of_heat_by_the_lowest_three_branches_in_100_nm_grains": 68, "lattice_thermal_diffusivity_mm2_per_s": 1.5, "isochoric_heat_capacity_MJ_per_m3_K": 1.87, "heat_carriers": {"median_free_path_nm": 35, "median_speed_km_per_s": 3.0, "median_lifetime_ps": 11, "percent_of_heat_capacity_that_carries_half_the_heat": 0.45}, "frequency_below_which_heat_is_carried_cm-1": {"50%": 49, "90%": 131}, "percent_of_heat_by_frequency_cm-1": {"0 to 40": 39, "40 to 60": 26, "60 to 80": 14, "80 to 100": 6, "100 to 120": 4, "120 to 140": 3, "140 to 160": 2, "160 to 180": 1, "180 to 200": 1, "over 200": 4}, "percent_of_heat_by_branch": {"1": 22, "2": 34, "3": 21, "4": 2, "5": 4, "6": 1, "7 to 42": 15}, "modes_that_carry_the_most_heat": [{"branch": 3, "at": "q = (0, 1/7, 0)", "equivalent_wavevectors": 2, "frequency_cm-1": 38, "speed_km_per_s": 5.9, "lifetime_ps": 33, "percent_of_heat": 4.7}, {"branch": 2, "at": "q = (1/7, 1/7, 0)", "equivalent_wavevectors": 4, "frequency_cm-1": 31, "speed_km_per_s": 3.3, "lifetime_ps": 46, "percent_of_heat": 3.5}, {"branch": 2, "at": "q = (0, 0, 1/5)", "equivalent_wavevectors": 2, "frequency_cm-1": 21, "speed_km_per_s": 3.3, "lifetime_ps": 76, "percent_of_heat": 3.3}, {"branch": 2, "at": "q = (0, 1/7, 0)", "equivalent_wavevectors": 2, "frequency_cm-1": 22, "speed_km_per_s": 3.4, "lifetime_ps": 70, "percent_of_heat": 3.3}, {"branch": 2, "at": "q = (1/7, 1/7, 1/5)", "equivalent_wavevectors": 8, "frequency_cm-1": 38, "speed_km_per_s": 3.3, "lifetime_ps": 24, "percent_of_heat": 3.2}, {"branch": 1, "at": "q = (1/7, 1/7, 0)", "equivalent_wavevectors": 4, "frequency_cm-1": 30, "speed_km_per_s": 3.1, "lifetime_ps": 42, "percent_of_heat": 2.9}, {"branch": 3, "at": "q = (1/7, 0, 1/5)", "equivalent_wavevectors": 4, "frequency_cm-1": 54, "speed_km_per_s": 5.8, "lifetime_ps": 12, "percent_of_heat": 2.9}, {"branch": 3, "at": "q = (1/7, 0, 0)", "equivalent_wavevectors": 2, "frequency_cm-1": 39, "speed_km_per_s": 6.0, "lifetime_ps": 19, "percent_of_heat": 2.8}], "heat_capacity_weighted_anharmonic_linewidth_percent_of_frequency": 4.5, "cubic_forces_at_classical_thermal_displacements_percent_of_harmonic": 28, "four_phonon_percent_of_heat_carrying_phonons_scattering": 12, "tunnelling_percent_of_conductivity": 13}, "ground_state": {"method": "r²SCAN", "program": "dft", "energy_above_hull_meV_per_atom": 70, "magnetic_order": "none"}, "notes_on_the_results": {"notes": ["The conductivity would be 13% higher without four-phonon scattering, and unchanged in the relaxation-time approximation.", "Our own correction for the longest sound waves, which phono3py's mesh samples poorly, gives 16% of the conductivity.", "The grains' walls are taken to scatter every phonon. The conductivity in grains includes 0.37 W/(m K) of tunnelling, which was calculated again with the walls' scattering added to the modes' widths. The values by axis within one grain include tunnelling.", "Tunnelling isn't calculated again for the mean values without four-phonon scattering and with one isotope of each element, but is held at 0.37 W/(m K).", "By the fitted force constants, the lowest optical mode at Γ is 72 cm⁻¹, with 67% of its kinetic energy on Y and 23% on S (22% on S2); and the lowest mode of the waves that double the cell, at q = (0, 1/2, 1/2), is 58 cm⁻¹, with 64% of its kinetic energy on Y and 29% on S (24% on S1). A mode can be low because its atoms are heavy, so these shares needn't show which atom is held most loosely.", "At 600 K its phonons are strongly damped. Heat then also shifts their frequencies, which is left out, and can change the value by a third or more.", "A separate calculation of its harmonic spectrum, by frozen waves, found no imaginary mode at its own wavevectors.", "The remaining notes are on the crystal's structure and ground state.", "At its size, the gap in r²SCAN is typically 20 to 40% too narrow, by our tests, and can be under half the real one."]}, "run_times": {"this_property": ["Drawing of randomly displaced supercells: 1 s on 4 vCPUs (AMD EPYC).", "r²SCAN single point, 104 runs: from 4 s (42 atoms, 9 k-points) to 43 s (70 atoms, 6 k-points) on 16 vCPUs, summing to 25 min.", "r²SCAN DFPT permittivity and Born charges with their ground state (14 atoms, 4×4×4 k-mesh, 6×6×6 k-mesh for the density and further k-points of its own for the field's response): 87 s on 16 vCPUs (Intel Xeon).", "phono3py and FourPhonon, phonon Boltzmann transport with three-phonon scattering and randomly sampled four-phonon processes, after a fit of force constants to given forces (14 atoms, 490 three-phonon q-points): 3.2 min on 16 vCPUs (AMD EPYC).", "Together these used 7.8 vCPU-hours."]}}